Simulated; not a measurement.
{"formula": "CuCdCl4", "space_group": "C2/c", "property": "electric field gradients and quadrupole couplings", "method": {"name": "r²SCAN+U+rVV10 (U = 3 eV on Cu)", "program": "dft", "known_error": "In our tests on 74 crystals, none a known magnet or with a U, 83 quadrupole couplings lay typically 10% from the measured ones, but small ones can be far off, and in four salts with nearly degenerate d orbitals Fe's Mössbauer splittings were mostly 1.6 to 3 times too large."}, "notes": ["The gradients are for atoms at rest. Vzz is the tensor's principal value of largest size. A coupling is the size of eQVzz/h, for the isotope's tabulated quadrupole moment Q (Stone, IAEA, INDC(NDS)-0833, 2021). A site's number counts its element's sites in the structure's order.", "The gradients are those of the magnetic state, whose order, uneven filling of the orbitals or slight distortion can give a site a gradient or an asymmetry that the structure's symmetry forbids. Where it makes a site's atoms differ, the largest is given. An NQR line leaves out the hyperfine field of that order, which would split it.", "The remaining notes are on the crystal's structure and ground state.", "In our tests on five chlorides and bromides, the gap in r²SCAN with a U was up to 1.5 eV too narrow.", "r²SCAN+U+rVV10 can choose the wrong magnetic order, or give one to a crystal that really has none."], "caution": "The crystal's structure or ground state is in some doubt; see the notes after the results.", "structure": {"cell": {"a": 15.305, "b": 3.785, "c": 12.596, "beta": 131.66}, "sites": [["Cu", "4a", 0, 0, 0], ["Cd", "4e", 0, 0.4846, 0.25], ["Cl", "8f", 0.1206, 0.0232, 0.9469], ["Cl", "8f", 0.1211, 0.3996, 0.1783]], "relaxed_in": "r²SCAN+U+rVV10 (U = 3 eV on Cu)", "starting_structure": "a calculated one from the Alexandria database"}, "values": {"sites": {"Cu": {"Vzz_1e21_V_per_m2": -14.9, "asymmetry": 0.15, "Vzz_axis": "at 90° to its shortest bond (to Cl)", "isotope": "63Cu", "quadrupole_coupling_size_MHz": 79.1, "highest_NQR_line_MHz": 39.7}, "Cd": {"Vzz_1e21_V_per_m2": -5.47, "asymmetry": 0.31}, "Cl1": {"Vzz_1e21_V_per_m2": 6.52, "asymmetry": 0.54, "isotope": "35Cl", "quadrupole_coupling_size_MHz": 12.9, "highest_NQR_line_MHz": 6.75}, "Cl2": {"Vzz_1e21_V_per_m2": 9.78, "asymmetry": 0.7, "isotope": "35Cl", "quadrupole_coupling_size_MHz": 19.3, "highest_NQR_line_MHz": 10.4}}}, "ground_state": {"method": "r²SCAN+U+rVV10", "program": "dft", "energy_above_hull_meV_per_atom": 25, "magnetic_order": "antiferromagnetic"}, "notes_on_the_results": {"notes": ["By Löwdin's projections, Cu's d orbitals hold 9.41 electrons, and dxy + dx²−y² − (dxz + dyz)/2 − dz² is −0.54, with z along the axis of Vzz. These counts move charge from anions to cations, so they compare only between sites with like neighbours, and to about 0.03 electron. A positive imbalance makes Vzz more positive, but uneven p orbitals, which aren't counted, often outweigh it.", "The remaining notes are on the crystal's structure and ground state.", "The electrons with a U may settle in several states, and this is the lowest that a search found in this cell."]}, "run_times": {"this_property": ["r²SCAN+U+rVV10 single point with electric field gradients (24 atoms, 72 k-points, spin-polarised): 21 s on 16 vCPUs (AMD EPYC).", "r²SCAN+U+rVV10 single point (24 atoms, 72 k-points, spin-polarised): 32 s on 16 vCPUs (AMD EPYC).", "Together these used 14 vCPU-minutes."]}}